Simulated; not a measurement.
{"formula": "GeO2", "crystal": "rutile GeO2", "space_group": "P4_2/mnm", "property": "how much a point defect lowers the lattice thermal conductivity", "of": {"defect": "Mg between the atoms", "charge": 2, "unpaired_electrons": 0, "masses_amu": {"Mg": 24.3}, "1e20_per_cm3_as_percent_of_the_atoms": 0.094}, "series": ["Defects between the atoms in rutile GeO2, at a charge of +2, as scatterers of heat", "Mg between the atoms in rutile GeO2, at each charge, as a scatterer of heat", "Mg between the atoms in different crystals, at a charge of +2, as a scatterer of heat"], "method": {"programs": "VASP 6.6.1 for the forces, phono3py 4.13 for three-phonon scattering and the Boltzmann equation, FourPhonon 1.3 for four-phonon scattering, and our own scripts for the sum over the three lowest branches, isotope scattering (by Tamura's formula), relaxations, force constants and T-matrix", "steps": ["The defect's spin and starting structure were taken from a separate search of ours in VASP, among several structures. By that search's energies in r²SCAN, set against HSE06's band edges, this is its stable charge for Fermi levels from 0 to 3.67 eV above the valence-band top, in a gap of 3.76 eV.", "It was relaxed in r²SCAN in supercells of 72 and 192 sites, and from r²SCAN's structure in HSE06 and in PBEsol in 72, each at that method's own lattice constants, in a uniform background charge. Its distances and stretching constants are given for the large supercell in r²SCAN, and for the small one in the other two.", "In each of those, force constants were calculated for the guest and its first neighbours, and for any far-moved or spin-bearing atoms and their neighbours, by moves of ±0.02 Å, with symmetry used for equivalent atoms. In r²SCAN's small supercell that was done for the nearest 15 atoms, out to about the second neighbours, and every method takes the outer ones' part from there. HSE06 and PBEsol take the change from the small supercell to the large one from r²SCAN. Further out, to about 8 Å, the change in the force constants comes from the defect's strain and the pure crystal's third-order constants.", "Each phonon's rate of scattering is the T-matrix's, which holds to all orders for one defect in an endless crystal (after Mingo and others, 2010). It's averaged over the defect's orientations, multiplied by the concentration, and added to the phonon's other rates. A rate that is given for a frequency is a weighted mean over the phonons within about 12% of it, each scaled to it as the fourth power (or within about 20% and as the square, for the pure crystal's). So near a sharp resonance it can be far from the rate at that very frequency. Mass and bonds interfere, so their separate parts don't add up to the whole. A resonance here is a frequency at which one scattering channel's phase shift rises through an odd multiple of π/2, where that channel scatters as strongly as it can. It may be sharp or very broad, and is counted only if the shift goes on by at least 0.1π before it falls back. The shifts are found with the crystal's spectrum smoothed over about 0.2% of its highest frequency, so a resonance that needs a sharper feature of that spectrum, such as a flat band's edge, isn't counted. In 200 tests on coarser grids of frequencies and wavevectors, 96% gave the same result within 3%. In the others the lowest resonance moved by up to 60%, or was found on only one grid.", "The pure crystal was relaxed in each method, at 0 K and with no thermal expansion. HSE06's was relaxed in r²SCAN with the hybrid's change in the forces and stress added, as found in a supercell of 72 atoms.", "Its harmonic force constants come from moving each atom by ±0.02 Å, in r²SCAN in a supercell of 192 atoms. HSE06's and PBEsol's are those, plus the method's own difference from r²SCAN in 72 atoms. Each supercell has one k-point, away from Γ, and a cutoff of 420 eV. The host's Ge has its d shell in the PAW core. The dipoles' long-range part has VASP's Born charges in PBEsol, and the electronic permittivity in r²SCAN from our DFT code. It's multiplied by 1.07 in HSE06 and 0.89 in PBEsol, as fitted to their distant force constants.", "Its third- and fourth-order constants were fitted to the forces in small, randomly shaken supercells, in r²SCAN and in PBEsol. HSE06 has no fit of its own. It takes r²SCAN's, with the third order multiplied by 0.98, the ratio of the two methods' cubic forces in one shaken supercell.", "The conductivity is the lattice's alone, with three-phonon, four-phonon and natural isotope scattering, and is a mean over directions unless one is named. Relaxation times were summed over a mesh of 5,625 wavevectors, except in the three lowest branches, which our own script summed over 6,000 distinct ones that crowd towards Γ. There the three- and four-phonon rates are interpolated, with the three-phonon ones near Γ calculated on meshes two and four times as fine. For longer waves than were calculated, both are taken to fall as the square of the frequency. What the full solution of the Boltzmann equation adds to the relaxation times' result was taken from a mesh of 1,053 wavevectors, and the tunnelling between branches was added."], "known_error": "This method missed our pass mark against measurements at 300 K. For 11 impurities that give few free carriers, r²SCAN's added thermal resistivity is typically off by a factor of 1.6, either way, where the mark was 1.5. The worst three are off by 2.5 to 3, and the conductivity itself typically by 22%. Of 21 pairs of their samples that differ clearly, 15 are in the right order. A twelfth impurity gave no result. No oxide or interstitial is in that check. It's much worse for dopants that give free carriers. For five in Si, 3C-SiC and GaN, the measured added resistivity is typically four times r²SCAN's, and can be far more, probably because the carriers' own scattering is left out. So these values aren't those of a crystal with that many free carriers. The change in the force constants is cut off beyond the nearest atoms, in every method alike. Against r²SCAN's own forces for a frozen sound wave, on ten dopants, that put the bonds' part of the scattering off by about 10% in the middle of the acoustic band, and by a typical factor of 1.5 (2.7 at worst) at the lowest frequencies tested, either way. Against published calculations of 12 defects, r²SCAN's added resistivity is within 40% for nine. For three shallow dopants it's about two to four times smaller than theirs, which we haven't explained."}, "results": {"r²SCAN": {"mean_conductivity_at_300_K_without_free_carriers_W_per_m_K": {"pure": 53.2, "1e17 per cm³": 53.2, "1e18 per cm³": 52.7, "1e19 per cm³": 48.8, "1e20 per cm³": 33.2, "1e21 per cm³": 13.5}, "defects_per_cm3_that_lower_it_by": {"a tenth": 1.3e+19, "half": 2e+20}, "with_1e20_defects_per_cm3": {"fall_at_300_K_percent": 38, "added_thermal_resistivity_at_300_K_m_K_per_kW": 11, "conductivity_at_300_K_with_part_of_the_scattering_W_per_m_K": {"the change of the bonds alone, as if the guest had no mass": 33.1}, "other_conductivities_W_per_m_K": {"across c, at 300 K": {"pure": 44.8, "with_defects": 25.8}, "along c, at 300 K": {"pure": 69.9, "with_defects": 47.9}, "at 200 K": {"pure": 94.8, "with_defects": 47.6}, "at 400 K": {"pure": 36.8, "with_defects": 25.7}, "at 600 K": {"pure": 22.9, "with_defects": 17.9}, "with boundaries that limit free paths to 20 nm, at 300 K": {"pure": 15.3, "with_defects": 11.6}, "with boundaries that limit free paths to 100 nm, at 300 K": {"pure": 28.5, "with_defects": 18.1}, "with boundaries that limit free paths to 1000 nm, at 300 K": {"pure": 43.2, "with_defects": 25.6}}, "below_which_half_of_the_heat_is_carried_by_relaxation_times_at_300_K": {"frequency_THz": {"pure": 4.1}, "free_path_nm": {"pure": 68}}, "mean_scattering_rates_of_phonons_at_300_K_per_ns": {"1.5 THz": {"by_the_defects": 3.5, "by_their_bonds_alone": 3.5, "in_the_pure_crystal": 12}, "2 THz": {"by_the_defects": 12, "by_their_bonds_alone": 12, "in_the_pure_crystal": 22}, "3 THz": {"by_the_defects": 84, "by_their_bonds_alone": 82, "in_the_pure_crystal": 47}, "4 THz": {"by_the_defects": 240, "by_their_bonds_alone": 220, "in_the_pure_crystal": 77}, "6 THz": {"by_the_defects": 150, "by_their_bonds_alone": 140, "in_the_pure_crystal": 200}, "8 THz": {"by_the_defects": 130, "by_their_bonds_alone": 130, "in_the_pure_crystal": 260}}}, "lowest_resonance": {"frequency_THz": 3.8}, "the_guest's_neighbours": [{"to": "2 O", "distance_Å": 1.84, "stretching_constant_eV_per_Å2": 14.5}, {"to": "4 O", "distance_Å": 2.03, "stretching_constant_eV_per_Å2": 3.4}], "principal_stiffnesses_against_moving_that_atom_alone_eV_per_Å2": {"Mg": [8.1, 18.9, 40.7]}}, "HSE06": {"mean_conductivity_at_300_K_without_free_carriers_W_per_m_K": {"pure": 51.7, "1e17 per cm³": 51.6, "1e18 per cm³": 51.2, "1e19 per cm³": 47.5, "1e20 per cm³": 32.6, "1e21 per cm³": 13.3}, "defects_per_cm3_that_lower_it_by": {"a tenth": 1.3e+19, "half": 2.1e+20}, "with_1e20_defects_per_cm3": {"fall_at_300_K_percent": 37, "added_thermal_resistivity_at_300_K_m_K_per_kW": 11, "conductivity_at_300_K_with_part_of_the_scattering_W_per_m_K": {"the change of the bonds alone, as if the guest had no mass": 32.5}, "other_conductivities_W_per_m_K": {"across c, at 300 K": {"pure": 43.1, "with_defects": 25.1}, "along c, at 300 K": {"pure": 68.7, "with_defects": 47.6}, "at 200 K": {"pure": 91.6, "with_defects": 46.5}, "at 400 K": {"pure": 35.8, "with_defects": 25.3}, "at 600 K": {"pure": 22.4, "with_defects": 17.7}, "with boundaries that limit free paths to 20 nm, at 300 K": {"pure": 15.3, "with_defects": 11.6}, "with boundaries that limit free paths to 100 nm, at 300 K": {"pure": 27.9, "with_defects": 18.1}, "with boundaries that limit free paths to 1000 nm, at 300 K": {"pure": 42.1, "with_defects": 25.4}}, "below_which_half_of_the_heat_is_carried_by_relaxation_times_at_300_K": {"frequency_THz": {"pure": 4.1}, "free_path_nm": {"pure": 66}}, "mean_scattering_rates_of_phonons_at_300_K_per_ns": {"1.5 THz": {"by_the_defects": 3.8, "by_their_bonds_alone": 3.8, "in_the_pure_crystal": 13}, "2 THz": {"by_the_defects": 14, "by_their_bonds_alone": 14, "in_the_pure_crystal": 22}, "3 THz": {"by_the_defects": 94, "by_their_bonds_alone": 92, "in_the_pure_crystal": 49}, "4 THz": {"by_the_defects": 240, "by_their_bonds_alone": 230, "in_the_pure_crystal": 82}, "6 THz": {"by_the_defects": 150, "by_their_bonds_alone": 140, "in_the_pure_crystal": 220}, "8 THz": {"by_the_defects": 130, "by_their_bonds_alone": 130, "in_the_pure_crystal": 270}}}, "lowest_resonance": {"frequency_THz": 3.7}, "the_guest's_neighbours": [{"to": "2 O", "distance_Å": 1.84, "stretching_constant_eV_per_Å2": 14.4}, {"to": "4 O", "distance_Å": 2.03, "stretching_constant_eV_per_Å2": 3.3}], "principal_stiffnesses_against_moving_that_atom_alone_eV_per_Å2": {"Mg": [7.9, 18.9, 41.1]}}, "PBEsol": {"mean_conductivity_at_300_K_without_free_carriers_W_per_m_K": {"pure": 44.9, "1e17 per cm³": 44.8, "1e18 per cm³": 44.5, "1e19 per cm³": 41.7, "1e20 per cm³": 29.3, "1e21 per cm³": 12.3}, "defects_per_cm3_that_lower_it_by": {"a tenth": 1.5e+19, "half": 2.3e+20}, "with_1e20_defects_per_cm3": {"fall_at_300_K_percent": 35, "added_thermal_resistivity_at_300_K_m_K_per_kW": 12, "conductivity_at_300_K_with_part_of_the_scattering_W_per_m_K": {"the change of the bonds alone, as if the guest had no mass": 29.2}, "other_conductivities_W_per_m_K": {"across c, at 300 K": {"pure": 37.7, "with_defects": 23.0}, "along c, at 300 K": {"pure": 59.1, "with_defects": 41.8}, "at 200 K": {"pure": 78.8, "with_defects": 42.1}, "at 400 K": {"pure": 31.2, "with_defects": 22.6}, "at 600 K": {"pure": 19.5, "with_defects": 15.7}, "with boundaries that limit free paths to 20 nm, at 300 K": {"pure": 13.9, "with_defects": 10.6}, "with boundaries that limit free paths to 100 nm, at 300 K": {"pure": 25.1, "with_defects": 16.6}, "with boundaries that limit free paths to 1000 nm, at 300 K": {"pure": 37.1, "with_defects": 23.1}}, "below_which_half_of_the_heat_is_carried_by_relaxation_times_at_300_K": {"frequency_THz": {"pure": 4.0}, "free_path_nm": {"pure": 59}}, "mean_scattering_rates_of_phonons_at_300_K_per_ns": {"1.5 THz": {"by_the_defects": 3.6, "by_their_bonds_alone": 3.6, "in_the_pure_crystal": 17}, "2 THz": {"by_the_defects": 13, "by_their_bonds_alone": 12, "in_the_pure_crystal": 29}, "3 THz": {"by_the_defects": 82, "by_their_bonds_alone": 78, "in_the_pure_crystal": 55}, "4 THz": {"by_the_defects": 200, "by_their_bonds_alone": 200, "in_the_pure_crystal": 94}, "6 THz": {"by_the_defects": 140, "by_their_bonds_alone": 150, "in_the_pure_crystal": 220}, "8 THz": {"by_the_defects": 130, "by_their_bonds_alone": 120, "in_the_pure_crystal": 240}}}, "lowest_resonance": {"frequency_THz": 3.7}, "the_guest's_neighbours": [{"to": "2 O", "distance_Å": 1.86, "stretching_constant_eV_per_Å2": 12.8}, {"to": "4 O", "distance_Å": 2.05, "stretching_constant_eV_per_Å2": 3.1}], "principal_stiffnesses_against_moving_that_atom_alone_eV_per_Å2": {"Mg": [7.5, 17.4, 36.9]}}}, "agreement": "At 300 K, 1e20 of these defects per cm³ lower the mean conductivity by 38% in r²SCAN, 37% in HSE06 and 35% in PBEsol. So the methods agree closely on the added resistivity, whose largest value is 1.05 times the smallest. The lowest resonance is at 3.8 THz in r²SCAN, 3.7 THz in HSE06 and 3.7 THz in PBEsol.", "structure": {"host": {"cell_in_Å": {"r²SCAN": {"a": 4.421, "c": 2.888}, "HSE06": {"a": 4.417, "c": 2.879}, "PBEsol": {"a": 4.449, "c": 2.909}}, "sites_in_r²SCAN": [["Ge", "2a", 0.0, 0.0, 0.0], ["O", "4f", 0.3057, 0.3057, 0.0]], "starting_structure": "a measured one from the Crystallography Open Database"}, "the_guest's_place_in_r²SCAN_as_fractions_of_the_cell": [0.5, 0.0, 0.0], "nearby_atoms_in_r²SCAN_in_Å_from_the_guest_with_x_along_a_and_y_in_the_plane_of_a_and_b": [["Mg", 0.0, 0.0, 0.0], ["O", -0.99, 1.55, 0.0], ["O", 0.99, -1.55, 0.0], ["O", 1.3, 0.79, 1.35], ["O", -1.3, -0.79, 1.35], ["O", -1.3, -0.79, -1.35], ["O", 1.3, 0.79, -1.35], ["Ge", -2.5, 0.0, 0.0], ["Ge", 2.5, 0.0, 0.0], ["Ge", -0.03, 2.35, 1.47], ["Ge", 0.03, -2.35, 1.47], ["Ge", 0.03, -2.35, -1.47], ["Ge", -0.03, 2.35, -1.47], ["O", 0.87, 3.09, 0.0], ["O", -0.87, -3.09, 0.0]]}, "notes": {"on all the methods": ["These values are for this defect alone, spread at random, with no clusters or precipitates. The higher concentrations may be far more than the crystal can dissolve.", "A charged defect comes with free carriers or with other defects that balance its charge, and their own scattering is left out, as is any heat that carriers conduct. For a shallow dopant, the free carriers can scatter more than the dopant does.", "The charge's pull on the ions is included only within the supercell. In 16 tests in r²SCAN, carrying it on to 11 Å by Coulomb's law typically raised the added resistivity by about 10% (from −4 to +21%), so it's probably a little low here, unless other charges screen that pull. The rates at the lowest frequencies typically rose by half, and at most nearly threefold, while some others fell. In 56 more tests it moved the lowest resonance by over 10% in about a tenth, and at most by a factor of two.", "Spin–orbit coupling is left out.", "In r²SCAN, the added resistivity at 1e20 per cm³ changes by 1.4% without the finest mesh of wavevectors, by relaxation times, and by 1.5% if the second neighbours' own force constants come from the strain alone.", "The pure crystal's own force constants and scattering rates were calculated once beforehand, in 280 core-hours, which the runs below leave out.", "VASP prints its BRMIX warning once in a charged cell's first, rough run, since that starts from neutral atoms' density. That one is harmless."]}, "run_times": ["r²SCAN relaxation in VASP (73 atoms): 413 s on 16 vCPUs (AMD EPYC).", "r²SCAN force constants in VASP (73 atoms): 1,329 s on 16 vCPUs (AMD EPYC).", "the change in the force constants, and the supercell's stability, 4 runs: 2 s each on 4 vCPUs (AMD EPYC, Intel Xeon).", "r²SCAN relaxation in VASP (193 atoms): 1,687 s on 32 vCPUs (AMD EPYC).", "r²SCAN force constants in VASP, 4 runs (193 atoms): 1,055 to 1,567 s each on 32 vCPUs (AMD EPYC, Intel Xeon).", "the T-matrix, and the Boltzmann equation in phono3py, 3 runs: 203 to 249 s each on 16 vCPUs (Intel Xeon).", "the scattering's phase shifts, for any resonances, 3 runs: 57 to 79 s each on 16 vCPUs (AMD EPYC).", "HSE06 relaxation in VASP (73 atoms): 698 s on 16 vCPUs (AMD EPYC).", "HSE06 force constants in VASP, 2 runs (73 atoms): 1,460 to 3,108 s each on 16 vCPUs (AMD EPYC, Intel Xeon).", "PBEsol relaxation in VASP (73 atoms): 90 s on 16 vCPUs (Intel Xeon).", "PBEsol force constants in VASP (73 atoms): 565 s on 16 vCPUs (AMD EPYC)."]}